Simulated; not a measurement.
{"formula": "PbRuTeO6", "space_group": "P312", "property": "refractive index and optical absorption", "method": {"name": "r²SCAN by independent particles, moved to HSE06's gap, without excitons, local fields, phonons or spin–orbit coupling", "program": "dft", "known_error": "We have no test on magnets, and in our tests on 54 other crystals with direct gaps over 1.2 eV, it missed the refractive index measured below the gap by 3% on average."}, "notes": ["Spin–orbit coupling, which is left out, may change the gap and this spectrum.", "The onsets share the error of HSE06's gap. In our one test on a magnet of a 4d or 5d metal HSE06's gap was about 2 eV wider than the measured one, and in 44 magnetic insulators of 3d metals it missed by 0.7 eV on average.", "The remaining notes are on the crystal's structure and ground state.", "The magnetic orders were compared without spin–orbit coupling, which is strong on Ru, and can change which is lowest.", "r²SCAN can choose the wrong magnetic order, or give one to a crystal that really has none."], "caution": "Some of these results are doubtful; see the notes after them.", "structure": {"cell": {"a": 5.259, "c": 5.36}, "sites": [["Pb", "1a", 0, 0, 0], ["Ru", "1d", "1/3", "2/3", 0.5], ["Te", "1f", "2/3", "1/3", 0.5], ["O", "6l", 0.3845, 0.0059, 0.7039]], "relaxed_in": "r²SCAN", "starting_structure": "a calculated one from the Alexandria database"}, "values": {"refractive_index_at_long_wavelengths": 2.34, "electronic_permittivity": 5.49, "refractive_index_at_589_nm": 2.68, "refractive_index_at_589_nm_by_polarisation": {"across c": 2.89, "along c": 2.33}, "birefringence_at_long_wavelengths": 0.222, "birefringence_at_589_nm": 0.561, "abbe_number": null, "onset_of_direct_absorption_at_1_per_μm_eV": 2.0, "onset_above_band_gap_eV": 0.01, "onset_of_direct_absorption_at_10_per_μm_eV": 2.01, "direct_absorption_at_589_nm_per_μm": 17, "efficiency_of_an_ideal_solar_cell_0.5_μm_thick_by_direct_absorption_percent": 22.7}, "ground_state": {"method": "r²SCAN", "program": "dft", "energy_above_hull_meV_per_atom": 5, "magnetic_order": "antiferromagnetic"}, "notes_on_the_results": {"notes": ["Every transition is moved up by 1.47 eV, which makes the least direct gap 2.00 eV, as in HSE06. That is also its band gap, to within 0.02 eV.", "The transition across r²SCAN's least direct gap is weak: its Kane energy 2|p|²/m is 0.11 eV, as a mean over polarisations (0.16 across c and 0.00 along c). No transition at that point up to 3.0 eV higher has a mean Kane energy of 1 eV. But absorption is strong just above that gap, so the transition across the least direct gap doesn't describe the edge.", "Some polarisation reaches 1 per μm at 2.00 eV, and at 2.70 eV all of them do, a spread of 0.70 eV. By axis, it is first reached at 2.00 eV across c and 2.70 eV along c.", "Up to 9 eV, the mean ε₂, smoothed by 0.1 eV, has peaks of 3.6 at 2.2 eV, 2.0 at 3.3 eV, 3.9 at 5.4 eV and 6.5 at 7.6 eV.", "Light of 589 nm lies above the direct gap, so the index there is the real part of a complex one, which we haven't tested and which can change fast with the wavelength. The mean index doesn't rise from 656 nm to 486, where it is 2.78 and 2.07, so it has no Abbe number.", "Sunlight (AM1.5G) offers 14.7 mA/cm² above the band gap of 1.99 eV, of which a film 500 nm thick on a mirror, with no reflection at its front, absorbs 14.6. With only the radiative loss of a perfect absorber with that gap, a film's efficiency would be 22.7%. That is as uncertain as the absorption near the edge.", "The shift exceeds the gap that it corrects, so the strength of the absorption near the edge is uncertain. Where that absorption is strong, the index is uncertain too, even at long wavelengths. In a magnet one shift for all transitions is crude, and those within an ion's own shell, which colour many such crystals, are missing. With Pb, spin–orbit coupling could lower the edge by anything from almost nothing to about 1.2 eV, and no value from this spectrum is corrected for that. If p, d or f levels of Pb and Te form a band edge, spin–orbit coupling mixes them, which can brighten a weak or forbidden transition, though not one that parity forbids, and can shrink the spread between polarisations.", "HSE06 can hold up moments and open a false gap in a compound of a 4d or 5d metal that is really a metal, as many ruthenates and molybdates are.", "The remaining notes are on the crystal's structure and ground state.", "Without a U, the gap in r²SCAN of a compound with moments on an open d shell can be several times too narrow."]}, "run_times": {"this_property": ["HSE06 single point with band energies (18 atoms, 32 k-points, bands at 2 k-points, spin-polarised): 74 s on 16 vCPUs (Intel Xeon).", "r²SCAN single point with independent-particle optics (18 atoms, 196 k-points, 147 bands, k·p interpolation between the k-points, spin-polarised): 50 s on 16 vCPUs (Intel Xeon).", "r²SCAN single point with independent-particle optics (18 atoms, 196 k-points, 1 k-point for the optics, 34 empty bands, spin-polarised): 13 s on 16 vCPUs (AMD EPYC).", "Together these used 37 vCPU-minutes."]}}